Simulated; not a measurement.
{"formula": "Mg3Cd2O4(OH)2", "space_group": "P-3m1", "property": "refractive index and optical absorption", "method": {"name": "r²SCAN+rVV10 by independent particles, moved to HSE06's gap, without excitons, local fields, phonons or spin–orbit coupling", "program": "dft", "known_error": "In our tests on 54 crystals with direct gaps over 1.2 eV, it missed the refractive index measured below the gap by 3% on average, while Abbe numbers were about a quarter too high, and absorption near the edge was often only half the measured."}, "notes": ["Local fields would lower the index and the absorption most for light polarised perpendicular to its layers. In our tests on four layered semiconductors, that index less the one within the layers was 0.2 to 0.6 too high, so a large birefringence may be half the real one, and a small one many times too small or of the wrong sign.", "The onsets share the error of HSE06's gap. In our tests on 31 oxides and halides of Zn, Cd, Ga, In, Ge, Sn or Sb, HSE06's gap was nearly always narrower than the measured one, by 0.55 eV on average.", "The remaining notes are on the crystal's structure and ground state.", "The gap in r²SCAN+rVV10 is typically 20 to 30% too narrow, by our tests."], "values": {"refractive_index_at_long_wavelengths": 1.84, "electronic_permittivity": 3.4, "refractive_index_at_589_nm": 1.88, "refractive_index_at_589_nm_by_polarisation": {"across c": 1.86, "along c": 1.92}, "birefringence_at_long_wavelengths": 0.052, "birefringence_at_589_nm": 0.054, "abbe_number": 30, "onset_of_direct_absorption_at_1_per_μm_eV": 4.09, "onset_above_band_gap_eV": 0.59, "onset_of_direct_absorption_at_10_per_μm_eV": 4.6, "direct_absorption_at_589_nm_per_μm": 0, "efficiency_of_an_ideal_solar_cell_0.5_μm_thick_by_direct_absorption_percent": 0.4}, "structure": {"cell": {"a": 3.126, "c": 15.317}, "sites": [["Mg", "1a", 0, 0, 0], ["Mg", "2d", "1/3", "2/3", 0.3421], ["Cd", "2d", "1/3", "2/3", 0.8293], ["O", "2c", 0, 0, 0.2669], ["O", "2d", "1/3", "2/3", 0.0746], ["O", "2d", "1/3", "2/3", 0.5906], ["H", "2d", "1/3", "2/3", 0.5279]], "relaxed_in": "r²SCAN+rVV10", "starting_structure": "a calculated one, made by putting other elements into a structure from the Materials Project or the Crystallography Open Database and relaxing it with the learned potential PET-OMat"}, "ground_state": {"method": "r²SCAN+rVV10", "program": "dft", "energy_above_hull_meV_per_atom": 45, "magnetic_order": "none"}, "notes_on_the_results": {"notes": ["Every transition is moved up by 0.95 eV, which makes the least direct gap 3.49 eV, as in HSE06. That is also its band gap.", "The transition across r²SCAN+rVV10's least direct gap, at Γ, is weak: its Kane energy 2|p|²/m is 0.17 eV, as a mean over polarisations (0.25 across c and 0.00 along c). That is summed over the 2 transitions within about 0.03 eV of the lowest. The first transition at that point whose mean Kane energy is 1 eV or more lies 0.61 eV higher.", "Direct absorption that is under 1 per μm, but can still matter in a thick piece, begins at the least direct gap of 3.49 eV.", "Some polarisation reaches 1 per μm at 4.08 eV, and at 4.30 eV all of them do, a spread of 0.22 eV. By axis, it is first reached at 4.08 eV across c and 4.30 eV along c.", "Up to 10 eV, the mean ε₂, smoothed by 0.1 eV, has a peak of 2.4 at 7.4 eV."]}, "run_times": {"this_property": ["HSE06 single point with band energies (13 atoms, 144 k-points, bands at 4 k-points): 22 s on 16 vCPUs (Intel Xeon).", "r²SCAN+rVV10 single point with independent-particle optics (13 atoms, 162 k-points, 87 bands, k·p interpolation between the k-points): 43 s on 4 vCPUs (Intel Xeon).", "r²SCAN+rVV10 single point with independent-particle optics (13 atoms, 162 k-points, 1 k-point for the optics, 19 empty bands): 20 s on 4 vCPUs (Intel Xeon).", "Together these used 10 vCPU-minutes."]}}